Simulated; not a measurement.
{"formula": "Ca", "space_group": "Fm-3m", "property": "relaxed structure and ground state", "method": {"name": "RPBE", "program": "dft", "in_general": "The crystal is relaxed with density functional theory in a plane-wave PAW code, using RPBE, a GGA functional, with spin. DFT starts from a learned potential's guess (PET-MAD or PET-OMat) where that lies near the starting structure, and from the starting structure too where the guess goes far. A few collinear magnetic orders are tried wherever a moment survives, and the relaxation keeps the starting symmetry unless such an order lowers it. All this is at 0 K, for perfectly ordered crystals, without zero-point energy, spin–orbit coupling, a Hubbard U or long-range dispersion forces."}, "values": {"volume_Å3_per_atom": 44.43, "density_g_per_cm3": 1.5, "formation_energy_eV_per_atom": 0.0, "band_gap_eV": 0.0, "magnetic_order": "none"}, "structure": {"cell": {"a": 5.622}, "sites": [["Ca", "4a", 0, 0, 0]], "relaxed_in": "RPBE", "starting_structure": "a measured one from the Crystallography Open Database", "before_relaxation": {"space_group": "Fm-3m", "cell": {"a": 5.588}, "sites": [["Ca", "4a", 0, 0, 0]]}}, "measured": ["Measured at 299 K: a = 5.588 Å (Bernstein and Smith, Acta Crystallographica, 1959; COD 9011033). The relaxed volume is 1.8% larger."], "notes_on_the_results": {"notes": ["Relaxed Ca: space group Fm-3m, 1 atom in the primitive cell, 44.43 Å³ per atom, 1.50 g/cm³", "Neighbours: Ca has 12 Ca at 3.98 Å [cuboctahedron].", "Formation energy: 0.000 eV per atom, from fcc Ca (space group Fm-3m).", "Magnetism: no moments survive from a start with parallel spins. The first, coarse run had moments, which died in the relaxation.", "Band gap (RPBE): none, so it is a metal. The density of states at the Fermi level, averaged over about 0.1 eV, is 1.41 per eV per atom."]}, "run_times": {"this_calculation": ["RPBE single point (1 atom, 6×6×6 k-mesh, spin-polarised): 1 s on 4 vCPUs (AMD EPYC).", "RPBE relaxation, 3 runs (1 atom): from 3 s (17×17×17 k-mesh, 4 steps) to 6 s (13×13×13 k-mesh, spin-polarised, 5 steps) on 4 vCPUs (AMD EPYC), summing to 15 s.", "RPBE single point with band energies (1 atom, 1,024 k-points, bands at 177 k-points): 1 s on 4 vCPUs (AMD EPYC).", "Together these used 68 vCPU-seconds."]}}